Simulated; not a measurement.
{"formula": "Ba2YSbO6", "space_group": "Fm-3m", "property": "point defect", "of": {"defect": "Y on Ba's site"}, "method": {"name": "HSE06 supercell at one k-point, with the atoms held where r²SCAN left them after a search in PBEsol, and corrected for its size", "program": "VASP 6.6.1, with our DFT code for the band gap and the permittivities, and pydefect 0.10.1 for the correction", "known_error": "This sort of defect wasn't checked systematically, but donors' levels deeper than 0.1 eV were 0.3 eV from measured ones on average, and anion vacancies' 0.5 eV."}, "notes": ["VASP then ran HSE06 on six of the defect's structures and on the perfect cell, with the atoms held. Those are the states that were stable in r²SCAN or might become so, and the hybrid hasn't tested any other charge. The valence-band top is the perfect cell's highest level, moved by r²SCAN's step from its k-point to the true top, and the gap of 5.7 eV is HSE06's by our DFT code. These values leave out spin–orbit coupling, which hardly changes the ground state's gap.", "The remaining notes are on the crystal's structure and ground state.", "The gap in r²SCAN is typically 20 to 30% too narrow, by our tests."], "caution": "Some of these results are doubtful; see the notes after them.", "structure": {"cell": {"a": 8.434}, "sites": [["Ba", "8c", 0.25, 0.25, 0.25], ["Y", "4a", 0, 0, 0], ["Sb", "4b", 0.5, 0.5, 0.5], ["O", "24e", 0.2639, 0, 0]], "relaxed_in": "r²SCAN", "starting_structure": "a calculated one from the Materials Project"}, "values": {"host_band_gap_eV": 5.72, "stable_charges": [1, -1, -3], "transition_levels": [{"charges": "+1/-1", "above_valence_band_eV": 4.21, "below_conduction_band_eV": 1.51}, {"charges": "-1/-3", "above_valence_band_eV": 4.52, "below_conduction_band_eV": 1.21}]}, "ground_state": {"method": "r²SCAN", "program": "our DFT code", "energy_above_hull_meV_per_atom": 0, "magnetic_order": "none"}, "notes_on_the_results": {"notes": ["Charges from +1 to −3 were calculated, in a supercell of 60 atoms whose images lie 10.3 Å apart. There, at one mean-value k-point, away from Γ, VASP relaxed 16 defect structures with PBEsol, and then, with r²SCAN, the best at each charge that the defect held. A relaxation stops, often at its first step in the second functional, once it is predicted to gain under 4 meV more in the first or 8 meV in the second, and that gain is counted. One that runs out of steps may have up to 50 meV left. The size correction (after Kumagai and Oba) uses a static permittivity of 22.", "As the Fermi level rises through the gap, the defect's charge goes from +1 to −1, then −3. (+1/−1) lies 4.21 eV above the valence-band top and 1.51 eV below the conduction-band bottom. It takes more than one electron at once (negative U), and there the charge 0 lies 0.61 eV higher. (−1/−3) lies 4.52 eV above the valence-band top and 1.21 eV below the conduction-band bottom. It takes more than one electron at once (negative U), and there the charge −2 lies 0.59 eV higher.", "Counting from the valence-band top, the study from r²SCAN's energies, in the same gap, has (+1/−1) at 4.24 eV; (−1/−3) at 4.58 eV.", "At a charge of +1, it has 6 O at 2.31 to 2.51 Å, where Ba had 12 O at 2.98 Å (of which 6 O are now 3.33 to 3.58 Å away), and lies 0.6 Å off the site. At a charge of −1, it has 7 O at 2.05 to 2.67 Å, where Ba had 12 O at 2.98 Å (of which 5 O are now 3.39 to 3.73 Å away), and lies 0.5 Å off the site, and one O atom has moved 1.4 Å towards the defect's site. At a charge of −3, it has 7 O at 2.08 to 2.56 Å, where Ba had 12 O at 2.98 Å (of which 5 O are now 3.52 to 3.94 Å away), and lies 0.6 Å off the site, and one O atom has moved 1.6 Å towards the defect's site.", "This Y has its usual valence at a charge of +1, so at −1 and −3 the last electrons may be trapped on the host's atoms beside it. Places off the site weren't searched at a charge of +1, and so small an ion may lie lower at one. Only the nearest neighbours are listed, so longer bonds may be left out.", "In the study in r²SCAN, the last two electrons at a charge of −3 leave the spin as it was, and this Y's bonds about as long. So they may be a pair that the perfect crystal would trap too, which wasn't calculated, and that charge may not be the defect's own. HSE06 often makes so wide a gap too narrow, by a few tenths of an eV or, in the widest, by over 2 eV, so levels may lie further from one edge or both than is given, and one just inside the true gap may be missed."]}, "run_times": {"this_property": ["Our DFT code, HSE06 single point with band energies (10 atoms, 4×4×4 k-mesh, bands at 1 k-point): 16 s on 16 vCPUs (AMD EPYC).", "Our DFT code, r²SCAN single point with band energies (10 atoms, 5×5×5 k-mesh, bands at 4 k-points): 8 s on 4 vCPUs (Intel Xeon).", "Our DFT code, r²SCAN DFPT Γ-point phonons, permittivity and Born charges with their ground state (10 atoms, 4×4×4 k-mesh, further k-points of its own for the field's response): 40 s on 4 vCPUs (AMD EPYC).", "pydefect, finite-size charge corrections, 30 runs: 2 to 3 s each on 4 vCPUs, summing to 68 s.", "Its runs, timed or not, include those on the perfect crystal, and the semilocal search for the defect's structures."]}}